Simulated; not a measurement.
{"formula": "La3AgIn2", "space_group": "P-3m1", "property": "orbital make-up of the electronic states", "method": {"name": "r²SCAN, with Löwdin's projections of the states", "program": "our DFT code", "known_error": "In our tests on 61 crystals, our DFT code and VASP agreed within 0.05 eV on a centre and 1 point on a share nine times in ten, but another choice of orbitals often changes a share by 10 to 60% of itself, and typically moves a centre by 0.1 eV, or by 0.3 for an early metal's d and 0.7 for a metal's p."}, "notes": ["Our DFT code projects the states on free atoms' orbitals, made orthogonal by Löwdin's method, and our own script averages over energy, so counts and shares are approximate.", "A shell's centre is the mean energy of the middle 80% of its filled states, over all its element's atoms, and its marks are the means around their 10% and 90% points. Its count includes its share of the bonds, so a formally empty shell has one too.", "Energies are from the Fermi level, and states are counted down to −12 eV, or −17 for La 5d, In 5s and In 5p. A shell may have gaps between its marks, so its centre is a mean and needn't be a level. Weight in a distant band can pull a mark far out, and the centre too.", "Densities of states are of both spins, and are converged to about 5%, except beside narrow peaks and in dips. Those at the Fermi level are averaged over about 0.1 eV, so beside a steep edge they take in its tail.", "The rest of the states lies in shells that aren't named, such as most elements' outer s, or in no orbital, as between the atoms. Most metals' empty p shells aren't projected on, so their neighbours' counts and shares take in part of that weight.", "The d shell of La is wide enough to take in part of the neighbours' states, so its weight in the filled states and at the Fermi level can be too high.", "The f shell of La is empty in the free atom, so its count is mixed in from other states, and its weight in the filled states and at the Fermi level depends much on the projection.", "These states are calculated without spin–orbit coupling, which would split In 5p."], "caution": "The crystal's structure or ground state is in some doubt; see the notes after the results.", "structure": {"cell": {"a": 5.54, "c": 13.646}, "sites": [["La", "2c", 0, 0, 0.2543], ["La", "2d", "1/3", "2/3", 0.0897], ["La", "2d", "1/3", "2/3", 0.5855], ["Ag", "2d", "1/3", "2/3", 0.3375], ["In", "1a", 0, 0, 0], ["In", "1b", 0, 0, 0.5], ["In", "2d", "1/3", "2/3", 0.8333]], "relaxed_in": "r²SCAN", "starting_structure": "a guess, made by putting other elements into a known structure and scaling its cell"}, "values": {"filled_shells": {"La 5d": {"electrons_per_atom": 2.1, "centre_eV": -1.67, "lower_mark_eV": -5.1, "upper_mark_eV": -0.2}, "La 4f": {"electrons_per_atom": 0.1, "centre_eV": -1.05, "lower_mark_eV": -4.0, "upper_mark_eV": -0.2}, "Ag 4d": {"electrons_per_atom": 9.8, "centre_eV": -4.74, "lower_mark_eV": -4.9, "upper_mark_eV": -4.5}, "In 5s": {"electrons_per_atom": 1.2, "centre_eV": -5.32, "lower_mark_eV": -6.1, "upper_mark_eV": -3.5}, "In 5p": {"electrons_per_atom": 2.1, "centre_eV": -1.34, "lower_mark_eV": -3.3, "upper_mark_eV": -0.3}}, "states_at_the_fermi_level_per_eV_per_atom": 0.87, "mean_states_per_eV_per_atom_in_ranges_from_the_fermi_level": {"−1.5 to 0 eV": 0.81, "−0.3 to 0 eV": 0.93, "0 to 0.3 eV": 0.72, "0 to 1.5 eV": 1.18}, "shares_at_the_fermi_level_percent": {"La 5d": 68, "In 5p": 18, "La 4f": 5, "Ag 4d": 2, "In 5s": 1, "the rest": 6}, "states_at_the_fermi_level_per_eV_per_atom_of_its_element": {"La 5d": 1.19, "La 4f": 0.085, "Ag 4d": 0.08, "In 5s": 0.032, "In 5p": 0.48}}, "ground_state": {"method": "r²SCAN", "program": "our DFT code", "energy_above_hull_meV_per_atom": 30, "magnetic_order": "ferromagnetic", "kind_of_order_is_decided_in_this_method": false}, "notes_on_the_results": {"notes": ["Within 1.5 eV of the Fermi level the density of states, per eV and atom and averaged over about 0.1 eV, is highest (2.28) at the upper end of that range. Within 1.5 eV of the Fermi level it is lowest (0.67) at +0.25 eV.", "The remaining notes are on the crystal's structure and ground state.", "Another structure of this formula, one from Alexandria in space group P4/mmm, lies 10 meV per atom below the crystal.", "The magnetic order is undecided, since the lowest states are too close to rank with confidence. DFT often gives a metal weak moments that the real one lacks, so this one's may not be real."]}, "run_times": {"this_property": ["Our DFT code, r²SCAN single point with density of states (12 atoms, 192 k-points, 980-point k-mesh for the density of states, spin-polarised): 89 s on 16 vCPUs (Intel Xeon)."]}}